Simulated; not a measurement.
{"series": "Guests making the same hops into vacancies of amorphous Ti₃₅Al₁₅N₅₀, in which only the guest changes", "guest": "Rh", "host": "amorphous Ti₃₅Al₁₅N₅₀", "what": "One Rh atom on a site of Ti, hopping into a vacancy of that site's element beside it. A real glass needn't diffuse by vacancies, which can close up, above all when it's warm.", "method": "Plane-wave PAW DFT in our DFT code, in neutral cells at the host's own lattice, with a Gaussian smearing of 0.1 eV and no vibrational terms. r²SCAN relaxed the atoms to about 0.025 eV/Å, and ran climbing-image elastic bands to 0.06, at the one k-point (¼, ¼, ¼) and without the program's default test that a top has only one unstable direction. Its energies are single points with a search for lower electronic states, on a shifted 2×2×2 mesh, with a smooth cutoff centred on 510 eV, and are extrapolated to no smearing. PBEsol and RPBE have the same structures, scaled to the host's volume in that functional, with no relaxation or search of their own, so a very low barrier can come out negative. They start from r²SCAN's state, or for a foreign guest from V to Ni afresh, with a moment on it.", "search": "The learned potential PET-MAD-S 1.6 tried 24 random vacancies, each with up to three of its nearest like atoms. 23 stayed open at both ends of a hop with a barrier, and each took its easiest such hop. r²SCAN ran 12 of them for the host's own atom, and these are among those that it confirmed. So they aren't a fair sample of all its sites, and probably favour that atom over a guest. A guest starts from that atom's band. The potential also relaxed three bowed paths for it, and r²SCAN ran the lowest that went another way, if that was about as low. Other neighbours' hops, and the vacancy's way back round the guest, weren't tried.", "definitions": "The substitution energy is that of exchanging a host atom for the guest, with both elements as reservoirs. It and the binding count from any lower state to which the host relaxed once its atom was put back (host_settled_by_eV). A vacancy's formation energy is against its own element too. The binding is positive where the guest makes the vacancy cheaper to form. The barrier is the path's top over its start. The activation over the host's own atom is the guest's barrier, less that atom's on the same hop and less the binding. An element's reference is its crystal, relaxed in each functional: face-centred cubic Rh; hexagonal close-packed Ti. A rate is (kT/h) exp(−barrier/kT), with that prefactor assumed, for a guest that is already at the start. It ignores the hop back, and so is no rate of diffusion. Neighbours lie within 0.45 Å of the sum of the two covalent radii. Charges and volumes are Bader's, and are null where the program warned of unstable basins at or beside the guest, and for Be, whose charges proved erratic. Moments are Hirshfeld's, and in a host that is otherwise no magnet a small one on the cell alone may be an artefact. atoms_near lists those within 3.6 Å of the guest, by their x, y and z from it in Å. band is at the one k-point, and gives each image's distance of the guest from its start in Å, and its energy in eV. Of the other bands, an unfinished one was usually stopped as too high, so its top is no saddle, and one to no well ends under 0.05 eV below its top. band's_warnings are the program's own codes. estimated_change_at_a_relaxed_volume_eV comes from the pressures and the bulk modulus, and isn't included in any value.", "lab_check": "This sort of host hasn't been checked. In metallic glasses, changes between guests in the main method's mean activation over the host's own atom missed those in measured activation energies of diffusion by 105% of their size.", "known_errors": "Sites differ, and one guest's barriers in one host scatter by a median 60% of their mean. A missed path leaves a barrier too high. Twice as many bowed paths from another seed moved 48 barriers by a mean of 0.000 eV (0.0% of their mean size). Going from the one k-point to the mesh moved 1309 barriers of voids and vacancies by a mean of 0.05 eV (5% of their mean size), and a 3×3×3 mesh then moved 16 voids' barriers by a mean of 0.02 eV (1% of their mean size). VASP's r²SCAN, on the same structures, differed from 23 barriers by a mean of 0.005 eV (0.5% of their mean size). The test of a top's order left 13 voids' barriers unchanged, 12 of them in metallic glasses. Three more, in trial cells of nitrides, gave no comparison, as the repeat found a lower start. No larger cell was tried.", "the_host": {"cells": "3 periodic cells with no surface, chosen from four or five for a low energy and no strong Bragg peak, though so small a cell can be partly ordered or demixed. Learned potentials quenched them from the melt (NEP89, under 1 GPa, at about 400 K/ps; PET-MAD-S 1.6 at about 200 K/ps), with springs to keep hot anions from pairing. The learned PET-MAD-S 1.6 annealed each briefly and kept whichever of 430 or more local disturbances, swaps of unlike atoms among them, lowered it, and r²SCAN relaxed it to about zero stress. Such a glass can still settle further, and a deposited film can be more porous, less pure or crystalline.", "atoms_in_a_cell": {"Al": 18, "N": 60, "Ti": 42}, "in_r²SCAN_without_spin": {"density_g_cm3": 4.16, "one_cell's_rough_bulk_modulus_GPa": 170, "states_at_the_Fermi_level_per_eV_and_atom": 0.29, "mean_Bader_charges_e": {"Al": 2.34, "N": -1.94, "Ti": 1.77}}}, "over_the_hops": {"on_Ti_sites": {"substitution_energy_eV": {"count": 4, "mean": {"r²SCAN": 3.01, "PBEsol": 3.11, "RPBE": 2.77}, "r²SCAN's_range": [2.13], "r²SCAN's_standard_error": 0.36, "methods'_agreement_beyond_0.05_eV": {"on_each_member's_sign": {"agree": 4, "disagree": 0}, "on_each_pair's_order": {"agree": 5, "disagree": 0, "too_close_to_tell": 1}}}, "activation_over_the_host's_own_atom_eV": {"count": 1, "mean": {"r²SCAN": 0.83, "PBEsol": 0.78, "RPBE": 0.71}, "methods'_agreement_beyond_0.05_eV": {"on_each_member's_sign": {"agree": 1, "disagree": 0}}}}}, "hops": [{"hop": 1, "cell": 1, "between_sites_of": "Ti", "substitution_energy_eV": {"r²SCAN": 2.13, "PBEsol": 2.39, "RPBE": 2.03}, "activation_over_the_host's_own_atom_eV": {"r²SCAN": 0.83, "PBEsol": 0.78, "RPBE": 0.71}, "barrier_of_the_host's_own_atom_eV": {"r²SCAN": 0.31, "PBEsol": 0.4, "RPBE": 0.37}, "vacancy's_formation_energy_with_no_guest_eV": {"r²SCAN": 3.22, "RPBE": 2.9}, "in_r²SCAN": {"with_no_vacancy": {"distance_from_the_site_Å": 0.3, "neighbours": {"N": {"count": 4, "shortest_Å": 2.0, "mean_Å": 2.26}, "Ti": {"count": 6, "shortest_Å": 2.57, "mean_Å": 2.86}}, "charge_e": -0.12, "volume_Å³": 20.6, "moment_μB": 0.0, "cell's_moment_μB": 0.5}, "at_the_start": {"neighbours": {"N": {"count": 3, "shortest_Å": 1.99, "mean_Å": 2.16}, "Ti": {"count": 6, "shortest_Å": 2.72, "mean_Å": 2.96}}, "charge_e": 0.01, "volume_Å³": 21.1, "moment_μB": 0.0, "atoms_near": "N 0.07 1.68 1.07; N -0.73 -1.61 -1.33; N -0.54 -1.23 1.84; Ti -1.14 -2.44 0.42; Ti -0.44 0.51 2.68; Ti 1.46 -1.36 1.94; Ti 1.96 1.46 1.36; N 2.68 -0.36 0.75; Al -0.25 -0.91 -3.03; N -3.09 0.73 -0.76; Ti 3.12 0.79 -0.85; Ti 0.70 2.33 -2.33; N 1.57 0.40 3.02; N 0.79 0.58 -3.33"}, "at_the_top": {"neighbours": {"Al": {"count": 2, "shortest_Å": 2.78, "mean_Å": 2.86}, "N": {"count": 4, "shortest_Å": 2.01, "mean_Å": 2.21}, "Ti": {"count": 3, "shortest_Å": 2.87, "mean_Å": 3.14}}, "charge_e": 0.42, "volume_Å³": 19.5, "moment_μB": 0.0, "cell's_moment_μB": 1.0, "atoms_near": "N -1.91 -0.31 -0.56; N 1.03 0.59 1.66; N -0.10 1.75 -1.48; N 0.16 -2.43 -0.54; Al -1.44 0.21 -2.37; Ti 1.81 1.45 -1.69; Al 0.69 -1.79 -2.23; Ti -0.07 2.05 2.44; N 1.81 -0.38 -2.63; Al -1.66 -2.45 -1.32; Ti 0.61 -0.57 3.25; N -0.79 3.20 0.79; Al -3.31 0.94 -0.04; Ti 2.90 0.40 1.89; N 0.70 -2.35 2.53; Ti -0.18 -3.38 1.09; N -1.04 -1.58 -3.02"}, "moving_most_across_the_top": "the guest", "at_the_end": {"neighbours": {"Al": {"count": 1, "shortest_Å": 2.94, "mean_Å": 2.94}, "N": {"count": 3, "shortest_Å": 1.97, "mean_Å": 2.0}, "Ti": {"count": 4, "shortest_Å": 2.58, "mean_Å": 2.95}}, "charge_e": 0.39, "volume_Å³": 19.6, "moment_μB": 0.0, "cell's_moment_μB": 0.3}, "jump_Å": 2.05, "neighbours_left_behind": 6, "other_atoms_that_moved_over_1_Å": ["N 1.1"], "band": [[0.0, 0.0], [0.3, 0.19], [0.9, 0.49], [1.1, 0.43], [1.1, 0.41], [1.1, 0.39], [1.1, 0.45], [1.2, 0.38], [1.6, 0.65], [1.9, 0.27], [2.0, 0.12]], "moved_with_spin": false, "rise_in_the_cell's_pressure_from_start_to_top_GPa": -0.47, "estimated_change_at_a_relaxed_volume_eV": {"barrier": -0.03}}}, {"hop": 2, "cell": 1, "between_sites_of": "Ti", "no_binding": "Beside the vacancy the guest led to an arrangement that is lower for the host's own atom too, and that gain would count as binding.", "doubts": ["Some of these results are doubtful; see the notes after them."], "substitution_energy_eV": {"r²SCAN": 2.75, "PBEsol": 2.6, "RPBE": 2.54}, "barrier_of_the_host's_own_atom_eV": {"r²SCAN": 0.92, "PBEsol": 0.98, "RPBE": 0.81}, "in_r²SCAN": {"with_no_vacancy": {"distance_from_the_site_Å": 0.2, "neighbours": {"Al": {"count": 2, "shortest_Å": 2.53, "mean_Å": 2.64}, "N": {"count": 4, "shortest_Å": 2.09, "mean_Å": 2.16}, "Ti": {"count": 5, "shortest_Å": 2.76, "mean_Å": 2.98}}, "charge_e": null, "moment_μB": 0.0, "cell's_moment_μB": 1.4}, "at_the_start": {"neighbours": {"Al": {"count": 2, "shortest_Å": 2.35, "mean_Å": 2.56}, "N": {"count": 2, "shortest_Å": 2.04, "mean_Å": 2.13}, "Ti": {"count": 4, "shortest_Å": 2.75, "mean_Å": 2.86}}, "charge_e": -0.91, "volume_Å³": 24.6, "moment_μB": 0.0, "cell's_moment_μB": 0.7, "atoms_near": "N -0.48 1.16 -1.61; N 0.97 0.40 1.96; Al -1.59 -1.72 0.21; Ti -0.82 0.84 2.49; Al 2.49 -0.46 1.10; Ti -0.67 -0.52 -2.69; Ti 1.16 -2.42 -1.00; N -1.66 2.02 1.18; Ti -0.88 2.80 -0.65; N 1.17 -1.33 -2.82; N 2.59 -2.10 0.19; Al 2.55 2.47 -0.09"}, "at_the_top": {"neighbours": {"Al": {"count": 2, "shortest_Å": 2.35, "mean_Å": 2.6}, "N": {"count": 2, "shortest_Å": 2.12, "mean_Å": 2.21}, "Ti": {"count": 4, "shortest_Å": 2.76, "mean_Å": 2.84}}, "charge_e": -0.94, "volume_Å³": 24.9, "moment_μB": 0.0, "atoms_near": "N -0.79 1.18 -1.58; N 1.00 0.39 2.03; Al -1.63 -1.65 0.39; Ti -0.73 -0.57 -2.60; Ti -0.79 0.78 2.54; Ti 1.16 -2.42 -0.86; Al 2.54 -0.46 1.22; N -1.65 2.03 1.31; Ti -0.91 2.81 -0.52; N 1.16 -1.34 -2.70; N 2.61 -2.10 0.31; N 2.04 2.16 -1.84; Al 2.54 2.45 0.07"}, "moving_most_across_the_top": "Ti, 4.2 Å from the guest", "at_the_end": {"neighbours": {"N": {"count": 2, "shortest_Å": 1.97, "mean_Å": 2.03}, "Ti": {"count": 5, "shortest_Å": 2.57, "mean_Å": 2.82}}, "charge_e": -0.2, "volume_Å³": 21.7, "moment_μB": 0.0}, "jump_Å": 2.47, "neighbours_left_behind": 6, "other_atoms_that_moved_over_1_Å": ["Ti 1.5", "Al 1.1", "N 1.0"], "band": [[0.0, 0.0], [0.1, 0.25], [0.2, -0.01], [0.2, 0.07], [0.3, -0.11], [0.4, -0.42], [0.5, -0.68], [1.0, -0.39], [1.7, -0.13], [2.5, -0.63]], "band's_warnings": ["neb_end_point"], "moved_with_spin": false, "rise_in_the_cell's_pressure_from_start_to_top_GPa": -0.51, "estimated_change_at_a_relaxed_volume_eV": {"barrier": -0.02}}, "notes_on_the_results": {"doubts": ["The motion across the top is chiefly that of other atoms, so the barrier of the hopping atom's own step may differ.", "At the start, a host atom lies over 1 Å from its place in the hop of the host's own atom.", "At the end, a host atom lies over 1 Å from its place in the hop of the host's own atom."]}}, {"hop": 3, "cell": 2, "between_sites_of": "Ti", "no_barrier": "The guest hardly rests at its start, as its path rises by under 0.05 eV, on the band or in the single points.", "no_binding": "The pair falls from its start with hardly any barrier, so that is no resting place.", "barrier_of_the_host's_own_atom_eV": {"r²SCAN": 0.62, "PBEsol": 0.72, "RPBE": 0.52}, "vacancy's_formation_energy_with_no_guest_eV": {"r²SCAN": 2.84, "PBEsol": 3.07, "RPBE": 2.36}, "in_r²SCAN": {"with_no_vacancy": {"distance_from_the_site_Å": 0.3, "neighbours": {"N": {"count": 5, "shortest_Å": 1.96, "mean_Å": 2.17}, "Ti": {"count": 7, "shortest_Å": 2.51, "mean_Å": 2.82}}, "charge_e": 0.41, "volume_Å³": 15.0, "moment_μB": 0.0}, "at_the_start": {"neighbours": {"Al": {"count": 1, "shortest_Å": 2.88, "mean_Å": 2.88}, "N": {"count": 5, "shortest_Å": 2.06, "mean_Å": 2.15}, "Ti": {"count": 6, "shortest_Å": 2.49, "mean_Å": 2.75}}, "charge_e": 0.45, "volume_Å³": 14.8, "moment_μB": 0.0, "cell's_moment_μB": 0.7}}}, {"hop": 4, "cell": 3, "between_sites_of": "Ti", "no_binding": "The guest's places with and without the vacancy are 2.3 Å apart, so the difference between two sites would count as binding.", "doubts": ["At the start, the guest lies over 1 Å from its place in the hop of the host's own atom.", "Some of these results are doubtful; see the notes after them."], "substitution_energy_eV": {"r²SCAN": 3.49, "PBEsol": 3.59, "RPBE": 3.25}, "barrier_of_the_host's_own_atom_eV": {"r²SCAN": 0.59, "PBEsol": 0.45, "RPBE": 0.56}, "vacancy's_formation_energy_with_no_guest_eV": {"r²SCAN": 2.75, "PBEsol": 3.31, "RPBE": 2.3}, "in_r²SCAN": {"with_no_vacancy": {"distance_from_the_site_Å": 0.5, "neighbours": {"Al": {"count": 3, "shortest_Å": 2.44, "mean_Å": 2.69}, "N": {"count": 4, "shortest_Å": 2.1, "mean_Å": 2.12}, "Ti": {"count": 3, "shortest_Å": 2.61, "mean_Å": 2.8}}, "charge_e": 0.25, "volume_Å³": 15.3, "moment_μB": 0.0, "cell's_moment_μB": 0.8}, "at_the_start": {"neighbours": {"N": {"count": 4, "shortest_Å": 2.03, "mean_Å": 2.15}, "Ti": {"count": 4, "shortest_Å": 2.39, "mean_Å": 2.85}}, "charge_e": 0.47, "volume_Å³": 17.6, "moment_μB": 0.0, "cell's_moment_μB": 0.8, "atoms_near": "N 1.54 1.08 0.74; N -1.52 -1.44 -0.07; N -1.05 1.91 0.01; N 1.09 -1.79 -0.99; Ti -0.72 -0.83 -2.12; Ti 0.85 2.72 0.04; N 0.18 0.17 2.95; Ti -0.35 -2.94 -0.62; Ti 3.05 0.72 -0.27; Al 1.20 1.63 2.52; Al -3.19 -0.80 -0.40; Al 2.03 -1.18 -2.46; N -2.57 -0.27 -2.26; Ti -1.47 2.64 -1.72"}, "at_the_top": {"neighbours": {"Al": {"count": 1, "shortest_Å": 2.85, "mean_Å": 2.85}, "N": {"count": 4, "shortest_Å": 2.04, "mean_Å": 2.15}, "Ti": {"count": 4, "shortest_Å": 2.4, "mean_Å": 2.88}}, "charge_e": 0.44, "volume_Å³": 17.1, "moment_μB": 0.0, "cell's_moment_μB": 0.2, "atoms_near": "N 1.57 1.11 0.66; N -1.53 -1.45 0.18; N -1.01 1.93 -0.01; N 1.13 -1.68 -1.06; Ti -0.49 -0.66 -2.26; Al -2.81 -0.28 -0.34; Ti 0.90 2.77 0.02; N 0.25 0.21 2.91; Ti -0.33 -2.84 -0.69; Al 1.27 1.66 2.47; Ti 3.14 0.78 -0.30; N -2.36 -0.10 -2.23; Al 2.18 -1.13 -2.49; Ti -1.43 2.69 -1.75"}, "moving_most_across_the_top": "Al, 2.8 Å from the guest", "at_the_end": {"neighbours": {"Al": {"count": 2, "shortest_Å": 2.54, "mean_Å": 2.78}, "N": {"count": 4, "shortest_Å": 2.09, "mean_Å": 2.14}, "Ti": {"count": 6, "shortest_Å": 2.79, "mean_Å": 3.07}}, "charge_e": 0.12, "volume_Å³": 17.8, "moment_μB": 0.0, "cell's_moment_μB": 0.8}, "jump_Å": 1.21, "neighbours_left_behind": 3, "other_atoms_that_moved_over_1_Å": ["N 1.9", "Al 1.8", "Ti 1.2"], "band": [[0.0, 0.0], [0.1, 0.11], [0.2, -0.27], [0.5, -0.63], [0.2, -1.57], [0.1, -1.35], [0.3, -1.24], [1.2, -2.18]], "other_bands'_tops_eV": ["0.11"], "moved_with_spin": false, "rise_in_the_cell's_pressure_from_start_to_top_GPa": 0.01, "estimated_change_at_a_relaxed_volume_eV": {"barrier": 0.0}}, "notes_on_the_results": {"doubts": ["The motion across the top is chiefly that of other atoms, so the barrier of the hopping atom's own step may differ.", "At the end, a host atom lies over 1 Å from its place in the hop of the host's own atom."]}}], "run_times": ["r²SCAN relaxations and elastic bands in our DFT code, for a hop into a vacancy, 4 runs (119 atoms): 36 to 44 s each on one H200.", "searches for lower electronic states, and single points in r²SCAN, PBEsol and RPBE, in our DFT code, 10 runs (119 to 120 atoms): 34 to 210 s each on one H200.", "a search for paths on the learned potential PET-MAD-S 1.6, 4 runs (119 atoms): 365 to 881 s each on 4 vCPUs (AMD EPYC, Intel Xeon).", "r²SCAN relaxations and elastic bands in our DFT code, for a hop into a vacancy, 4 runs (119 atoms): 657 to 2,026 s each on 16 vCPUs (AMD EPYC).", "r²SCAN relaxations in our DFT code, of a guest on the host's site, 4 runs (120 atoms): 113 to 163 s each on 8 vCPUs (AMD EPYC).", "searches for lower electronic states, and single points in r²SCAN, PBEsol and RPBE, in our DFT code, 4 runs (120 atoms): 1,612 to 3,372 s each on 16 vCPUs (AMD EPYC, Intel Xeon).", "r²SCAN relaxation of an element's crystal in our DFT code, 2 runs (1 to 2 atoms): 9 to 12 s each on 8 vCPUs (AMD EPYC).", "PBEsol relaxation of an element's crystal in our DFT code, 2 runs (1 to 2 atoms): 7 to 8 s each on 8 vCPUs (AMD EPYC).", "RPBE relaxation of an element's crystal in our DFT code, 2 runs (1 to 2 atoms): 8 to 9 s each on 8 vCPUs (AMD EPYC).", "searches for lower electronic states, and single points in r²SCAN, PBEsol and RPBE, in our DFT code (120 atoms): 42 s on one H100."]}